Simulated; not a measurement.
{"formula": "YAgMo2O8", "space_group": "C2/m", "property": "Seebeck coefficient against doping and temperature", "of": {"carriers": "holes"}, "method": {"name": "Boltzmann equation at a constant relaxation time, on r²SCAN's bands with spin–orbit coupling", "program": "The DFT code and BoltzTraP2 26.3.1", "known_error": "In our only tests with gaps over 1 eV in r²SCAN, on three oxides and TiCoSb, whose gaps reach 2.2 eV, it fell short of all 14 measured coefficients, typically by a third."}, "notes": ["BoltzTraP2 interpolated the bands from 172 k-points that symmetry leaves distinct, and misses further points near the edges by about 1 meV.", "Each mass is that of one parabolic band with as many holes and the same conductivity or Seebeck coefficient.", "While one sign of carrier conducts, the coefficient depends on how the relaxation time changes with energy, and not on its length. The second set of values has scattering in proportion to the density of states, which in doped crystals missed measurements by more, nearly always falling short, and sometimes had the wrong sign.", "The highest power factor is sought among the dopings of 10¹⁷ to 10²¹ per cm³ that give the coefficient the carriers' own sign, and leave the Fermi level within 0.5 eV of the gap.", "Doping only moves the Fermi level in the static crystal's bands, which is crude at 10²¹ per cm³. Phonon drag and polarons are left out, and whether the crystal can be so doped or so heated isn't calculated.", "The remaining notes are on the crystal's structure and ground state.", "r²SCAN puts Cu's and Ag's filled d levels too high, so such a compound's gap is typically 0.8 to 1.5 eV too narrow, and can close."], "caution": "Some of these results are doubtful; see the notes after them.", "structure": {"cell": {"a": 9.849, "b": 10.728, "c": 7.231, "beta": 127.52}, "sites": [["Ag", "4i", 0.1862, 0, 0.5108], ["Y", "4g", 0, 0.1906, 0], ["Mo", "4h", 0, 0.3301, 0.5], ["Mo", "4i", 0.2979, 0, 0.0311], ["O", "4i", 0.0623, 0, 0.8713], ["O", "4i", 0.4773, 0, 0.6644], ["O", "8j", 0.0477, 0.2323, 0.352], ["O", "8j", 0.1708, 0.3703, 0.0879], ["O", "8j", 0.2243, 0.375, 0.75]], "relaxed_in": "r²SCAN", "starting_structure": "a guess, made by putting other elements into another crystal's structure, and relaxing or resizing it with learned potentials"}, "values": {"net_doping_per_cm3": [1e+18, 1e+19, 1e+20, 1e+21], "seebeck_coefficient_microvolt_per_K": {"300 K": [689, 491, 293, 99], "600 K": [743, 545, 346, 148], "900 K": [770, 572, 373, 173]}, "seebeck_coefficient_with_scattering_by_density_of_states_microvolt_per_K": {"300 K": [668, 470, 273, 82], "600 K": [722, 524, 325, 126], "900 K": [750, 551, 352, 151]}, "seebeck_coefficient_by_axis_microvolt_per_K": {"best conducting": {"300 K": [691, 492, 294, 103], "600 K": [745, 546, 348, 149], "900 K": [770, 572, 373, 172]}, "second": {"300 K": [680, 482, 283, 80], "600 K": [729, 531, 332, 134], "900 K": [763, 564, 366, 168]}, "third": {"300 K": [699, 501, 306, 135], "600 K": [829, 631, 434, 250], "900 K": [866, 668, 470, 270]}}, "conductivity_over_relaxation_time_1e18_per_ohm_m_s": {"300 K": [0.01, 0.1, 1.0, 9.2], "600 K": [0.0083, 0.083, 0.82, 7.3], "900 K": [0.0064, 0.064, 0.63, 5.7]}, "conductivity_over_relaxation_time_by_axis_1e18_per_ohm_m_s": {"best conducting": {"300 K": [0.026, 0.26, 2.6, 23], "600 K": [0.021, 0.21, 2.1, 19], "900 K": [0.016, 0.16, 1.6, 15]}, "second": {"300 K": [0.005, 0.05, 0.49, 4.0], "600 K": [0.0036, 0.035, 0.35, 2.9], "900 K": [0.0026, 0.026, 0.26, 2.2]}, "third": {"300 K": [0.00016, 0.0016, 0.016, 0.15], "600 K": [0.00019, 0.0019, 0.019, 0.21], "900 K": [0.00023, 0.0023, 0.023, 0.24]}}, "fermi_level_below_the_valence_band_top_eV": {"300 K": [-0.15, -0.09, -0.03, 0.06], "600 K": [-0.35, -0.23, -0.11, 0.03], "900 K": [-0.57, -0.39, -0.21, -0.01]}, "conductivity_mass_in_electron_masses": {"300 K": [2.7, 2.7, 2.7, 3.1], "600 K": [3.4, 3.4, 3.4, 3.9], "900 K": [4.4, 4.4, 4.5, 5.0]}, "seebeck_mass_in_electron_masses": {"300 K": [4.6, 4.5, 4.5, 3.6], "600 K": [3.5, 3.5, 3.4, 3.0], "900 K": [2.8, 2.8, 2.8, 2.5]}, "highest_power_factor_over_relaxation_time_1e10_W_per_m_K2_s": {"300 K": 12, "600 K": 17, "900 K": 17}, "doping_at_that_power_factor_per_cm3": {"300 K": 4e+20, "600 K": 6e+20, "900 K": 8e+20}, "seebeck_coefficient_at_that_power_factor_microvolt_per_K": {"300 K": 178, "600 K": 187, "900 K": 197}, "gap_of_these_bands_eV": 2.53}, "ground_state": {"method": "r²SCAN", "program": "dft", "energy_above_hull_meV_per_atom": 0, "magnetic_order": "none"}, "notes_on_the_results": {"notes": ["The bands have a gap of 2.53 eV, against a gap of 2.57 eV without spin–orbit coupling.", "Within 0.3 eV of their top, the valence bands have maxima at Γ (one valley) and at a point near k = (0.63, 0, −0.61) (2 valleys, 0.15 eV lower). Here k is in the reciprocal axes of the conventional cell. Valleys with a barrier of under 15 meV between them count as one.", "The values without an axis are for grains of all orientations side by side. In so low a symmetry the axes are the conductivity's principal ones, which are found anew at each doping and temperature. It can conduct under 5% as well along the third as it does at best, so the coefficient there is of little use."]}, "run_times": {"this_property": ["r²SCAN+SOC single point with band energies, 2 runs (24 atoms, 36 k-points): 62 s (bands at 39 k-points) and 2.1 min (bands at 165 k-points) on 16 vCPUs (Intel Xeon).", "BoltzTraP2, band interpolation and Boltzmann transport (24 atoms, 23 bands, 172 irreducible k-points): 9 s on 4 vCPUs (Intel Xeon).", "BoltzTraP2, band interpolation and search for valleys (24 atoms, 23 bands, 172 irreducible k-points): 3 s on 4 vCPUs (Intel Xeon).", "Together these used 52 vCPU-minutes."]}}